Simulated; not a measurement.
{"formula": "Y4Ta2Ge3C3", "space_group": "C2/c", "property": "plasma frequency and Fermi velocity", "method": {"name": "r²SCAN", "program": "The DFT code and BoltzTraP2 26.3.1", "known_error": "In our tests on 28 metals, its plasma frequencies missed the measured ones by 13% in the median and were mostly too high, most of all in the magnets Fe and FeSn, at 1.7 and 2.6 times the measured."}, "notes": ["BoltzTraP2 interpolated the bands from 985 irreducible k-points. The sums over the Fermi surface are at 300 K, without spin–orbit coupling. The plasma frequency is Drude's, unscreened. All electrons are taken to have one mean free path λ, which isn't calculated. Correlations that make electrons heavier are left out."], "structure": {"cell": {"a": 10.33, "b": 6.011, "c": 14.246, "beta": 104.75}, "sites": [["Y", "8f", 0.1189, 0.0734, 0.103], ["Y", "8f", 0.2087, 0.0898, 0.397], ["Ta", "8f", 0.0626, 0.4115, 0.9243], ["Ge", "4e", 0, 0.8363, 0.25], ["Ge", "8f", 0.1266, 0.46, 0.2471], ["C", "4c", 0.25, 0.25, 0], ["C", "8f", 0.0742, 0.2775, 0.5002]], "relaxed_in": "r²SCAN", "starting_structure": "a calculated one from the Open Quantum Materials Database"}, "values": {"plasma_frequency_eV": 2.52, "rms_fermi_velocity_1e5_m_per_s": 3.67, "resistivity_times_mean_free_path_1e-16_ohm_m2": 29.7, "lowest_plasma_frequency_eV": 1.33, "highest_plasma_frequency_eV": 3.15, "resistivity_times_mean_free_path_along_best_axis_1e-16_ohm_m2": 19.5, "resistivity_times_mean_free_path_along_worst_axis_1e-16_ohm_m2": 101}, "ground_state": {"method": "r²SCAN", "program": "dft", "energy_above_hull_meV_per_atom": 97, "magnetic_order": "none"}, "notes_on_the_results": {"notes": ["The plasma frequency is 3.15 eV at 2° from a, 2.71 along b and 1.33 at 2° from the normal to the ab plane, with a root mean square of 2.52. On their own k-mesh, these sums have 0.32 states per eV and atom at the Fermi level.", "The resistivity times λ is 19.5 × 10⁻¹⁶ Ω m² at 2° from a, 25.1 along b and 101 at 2° from the normal to the ab plane, with a harmonic mean of 29.7."]}, "run_times": {"this_property": ["r²SCAN single point with band energies, 7 runs (24 atoms, 120 k-points): from 34 s (bands at 57 k-points) to 3.5 min (bands at 985 k-points) on 16 vCPUs (Intel Xeon), summing to 13 min.", "BoltzTraP2, band interpolation and Boltzmann transport, 4 runs (24 atoms, 8 bands): from 4 s (57 irreducible k-points) to 6 s (985 irreducible k-points) on 4 vCPUs, summing to 18 s.", "Together these used 3.6 vCPU-hours."]}}